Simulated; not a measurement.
{"fragment": "Ir", "formula": "Ir", "covered_by": "O*, 6 in the cell, or 5.8 a nm²", "face": "Ir(111)", "about": "Part of a network of reactions for the thermal atomic layer deposition of Ir on itself. The slab was cut from the crystal at rev-vdW-DF2's lattice (a = 3.859 Å), and is 11.1 Å thick, with its lowest 67% of atoms held. In rev-vdW-DF2's tests of this slab with Cl, CO and an adatom, a finer k-mesh than the energies' moved an energy of adsorption by up to 0.02 eV (1.0%), a wider cell (where the site was the same) by 0.05 eV (2.3%), and more held layers by 0.06 eV (2.9%), where the percentages are of those energies' mean size.", "method": "Plane-wave PAW DFT in our DFT code. rev-vdW-DF2 made the structures and vibrations, from starts that learned potentials proposed, and r²SCAN+rVV10, optB88-vdW and RPBE are single points on those structures. optB88-vdW is close kin to rev-vdW-DF2, so their agreement shows little. RPBE has no dispersion, so it binds large fragments too weakly, to the slab and to each other. A star marks what is adsorbed. Energies are electronic, with no zero-point energy unless they say so. PET-MAD ran with D3 dispersion. The slab is Ir96, with its lowest 64 atoms held, in a cell of 1.03 nm² by 27.5 Å, with a dipole correction. Its k-mesh is 2×2 shifted for structures and 3×3 shifted for energies, which are extrapolated from a Gaussian smearing of 0.2 eV. Each energy had a search for lower electronic states. rev-vdW-DF2's also tested for a magnet, and the other methods have spin only where it found one. In a bond or a structure the slab's atoms are marked (s) and the layer's (l), and z is from the slab's highest atom under the layer alone. Atoms count as bonded within 1.22 times the sum of their covalent radii plus 0.1 Å, and hollows of different stacking aren't told apart. Wavenumbers are with the slab held still, so by the reduced mass the stretch of a bond to one of its atoms is too low, by up to about half where that atom is much the lighter. The layer is held still too, so the stretch of a heavy atom's bond to one of its light atoms can be several times too low. The layer's copies are spectators, and whatever the equation names is added to them. Every structure has that same count, which stay whole on the slab but are arranged anew, and its energy is taken against the layer alone, as its own search arranged it, which needn't be the lowest way. What is added can squeeze the spectators into the rest of a small cell, which can cost more than on a wide face at this coverage. Only a metal atom that is added, bare or in a complex, may bond to spectators, and not if one of its ligands is their like. Any other bond to one counts as another species, and so as another step. Whether such a layer would form, or last at a process's temperature, isn't tested here.", "the_layer_alone_in_rev-vdW-DF2": {"copies_by_their_bonds": {"O to 3 Ir": 6}}, "known_errors": ["Against 9 binding energies of H, O and small molecules on Ru, Rh and Ir, derived from measurements, the mean absolute error was 0.33 eV (29% of the mean size) in rev-vdW-DF2, 0.49 (43%) in r²SCAN+rVV10, 0.33 (29%) in optB88-vdW and 0.29 (25%) in RPBE. In rev-vdW-DF2, all of them were too strong. RPBE's error is mostly that of NH₃ and two alkanes, which it binds too weakly or not at all. In rev-vdW-DF2, 7 differences between them of over 0.2 eV (0.61 on average) were 25% off, and 100% had the right sign. So rev-vdW-DF2 missed our pass mark (0.2 eV and 25%, with differences under 50% off and 85% right in sign). Trends between faces are barely tested. No measured case had a halogen, a precursor or a large ligand, or was on Mo or a compound.", "That check is of clean faces. Among spectators only two values were checked, water's binding among O on Ru and CO's barrier to burning among O on Rh (with 0.44 of a layer, against the measured 0.5), and the mean absolute error was 0.18 eV (20% of the mean size) in rev-vdW-DF2, 0.33 (37%) in r²SCAN+rVV10, 0.18 (21%) in optB88-vdW and 0.27 (30%) in RPBE. These are too few for a pass.", "A lower arrangement may exist. A fragment that is no step's reactant has seldom had such a start.", "Of 161 random states and tops on covered faces, a search twice as long from another seed found one lower by over 0.1 eV for 29 (18%), by 1.12 eV at most, and only a higher one for 25. It found one for 1 of the 2 that had none.", "In 14 random cases with no spin in the narrower cells, VASP's r²SCAN+rVV10 gave the saddles' heights over their two ends within 0.008 eV of this program's on average (1.0% of their mean size), and 0.04 eV at worst."], "search": "The learned potential PET-MAD relaxed 72 starts, and then 32 changes to the lowest. Another learned potential relaxed the lowest again. DFT relaxed 5 of the proposed structures.", "reaction": "Ir(solid) → Ir*", "its_energy_eV": {"covered": {"rev-vdW-DF2": 1.52, "r²SCAN+rVV10": 1.74, "optB88-vdW": 1.38, "RPBE": 1.28, "range": "0.46 eV, 31% of their mean size (0.36 eV without RPBE)", "signs": "agree"}, "clean": {"rev-vdW-DF2": 1.83, "r²SCAN+rVV10": 1.93, "optB88-vdW": 1.73, "RPBE": 1.72}}, "rise_from_the_clean_face_eV": {"rev-vdW-DF2": -0.31, "r²SCAN+rVV10": -0.19, "optB88-vdW": -0.35, "RPBE": -0.44, "range": "0.25 eV, 78% of their mean size (0.16 eV without RPBE)", "signs": "agree"}, "in_rev-vdW-DF2": {"bonded": "Ir to 3 Ir; Ir to a spectator's O (×2)", "bonded_on_the_clean_face": "Ir to 3 Ir", "bonds_to_the_slab_Å": {"Ir1–Ir(s)": [2.53, 2.6, 3.04]}, "bader_charge_e": 0.87, "work_function_eV": {"the_layer_alone": 6.13, "with_it": 5.84}, "wavenumbers_cm-1": "98 152 258", "to_the_nearest_spectators_Å": ["Ir1–O(l) 1.83", "Ir1–O(l) 1.85", "Ir1–O(l) 3.13"], "structure_Å": "Ir1 0.00 0.00 2.04; Ir(s) 0.11 -2.20 -0.06; Ir(s) -1.24 0.19 -0.16; Ir(s) 1.52 0.22 -0.06; O(l) 0.05 1.83 2.08; O(l) 0.08 -1.84 1.92; O(l) 2.94 -0.66 1.20"}, "run_times": ["a search for a fragment's layers with the learned potential PET-MAD (114 atoms): 1,346 s on 16 vCPUs (AMD EPYC).", "anneals by molecular dynamics, and relaxations with a learned potential, and not DFT (102 atoms): 136 s on one shared H100.", "relaxations with a learned potential, and not DFT, 2 runs (102 to 103 atoms): 1 to 2 s each on one shared H100.", "rev-vdW-DF2 relaxation of a slab in our DFT code, 9 runs (102 to 103 atoms): 75 to 352 s each on 16 vCPUs (AMD EPYC, Intel Xeon).", "rev-vdW-DF2 single point on a slab in our DFT code, with a search for lower electronic states, 3 runs (102 to 103 atoms): 43 to 808 s each on 16 vCPUs (AMD EPYC).", "a search for a fragment's poses with the learned potential PET-MAD (97 atoms): 60 s on 16 vCPUs (AMD EPYC).", "a search for a fragment's poses among spectators with the learned potential PET-MAD (103 atoms): 239 s on 16 vCPUs (Intel Xeon).", "r²SCAN+rVV10 single point on a slab in our DFT code, with a search for lower electronic states, 2 runs (102 to 103 atoms): 228 to 298 s each on 16 vCPUs (AMD EPYC).", "optB88-vdW single point on a slab in our DFT code, with a search for lower electronic states, 2 runs (102 to 103 atoms): 60 to 79 s each on 16 vCPUs (AMD EPYC).", "RPBE single point on a slab in our DFT code, with a search for lower electronic states, 2 runs (102 to 103 atoms): 61 to 73 s each on 16 vCPUs (AMD EPYC, Intel Xeon).", "rev-vdW-DF2 force constants of an adsorbate by finite differences in our DFT code (103 atoms): 173 s on 16 vCPUs (AMD EPYC)."]}